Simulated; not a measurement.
{"material": "amorphous Zr₀.₆Hf₀.₄O₂ on GaN", "family": "amorphous insulators on GaN and silicon carbide", "design": {"channel": "GaN", "host": "Zr", "guest": "Hf", "share": 0.4, "nitrogen": 0}, "what": "one periodic stack of amorphous Zr₀.₆Hf₀.₄O₂ and GaN(0001), with two interfaces", "formula": "Ga120Hf14Zr21H18N120O79", "method": "Quenched from the melt with the learned potential PET-MAD, and partly relaxed in r²SCAN with the channel's inner planes held. The barriers use this stack's line-up, HSE06 edges for the channel, and dielectric-dependent PBE0 edges for the vibrating glass. The channel is two mirrored halves, whose backs are capped with hydrogen and face each other across a gap.", "check_against_measurements": {"summary": "Barriers for holes were compared with 18 photoemission values from three groups, mostly of simple oxides on GaN. A change of insulator within one group's values was 0.63 eV off, against 1.03 eV for predicting no change, but among the metal oxides alone it was hardly better than predicting no change. Barriers for electrons failed the same check (1.6 eV off, no better than no change), and oxynitrides, the interface's own dipole and the other properties are unchecked.", "properties": {"barrier for holes": {"bar": "missed, with an error in a change of 0.63 eV, where 0.5 was allowed and predicting no change gives 1.03", "least_change_taken_as_resolved": "0.65 eV"}}, "failed": {"barrier for electrons": "an error in a change of 1.63 eV, against a bar of 0.50 and 1.60 for predicting no change"}}, "known_limit": "Against 12 measured cases on GaN and SiC, ten of this method's conduction edges were within about 0.8 eV, as often high as low. MgO's was about 3 eV too low, and that of an oxide of Al and Ti 1.5 eV too high. So a change in the barrier for electrons between insulators was no better than predicting none.", "caveats": ["By our own rule, a cell is partly crystallised if its cations' strongest Bragg peak is over half a perfect crystal's. Glassy ones have 0.15 to 0.4 of it, and some lie between.", "The hybrid's gaps of these glasses can miss those of real films by about 2 eV either way. Silica's is 9.9 eV against a measured 8.9 (Afanas'ev and Stesmans, 2000), and MgO's barriers on GaN are 2.3 eV for holes and 0.1 for electrons, against a measured 1.2 and 2.8 (Supardan and colleagues, 2019)."], "against_photoemission": "This very pair wasn't compared. In the check's ZrO₂ on GaN, the insulator's conduction edge over the channel's valence edge is 0.32 eV below one group's measured value, and the barrier for holes is 0.75 eV above one group's measured value. This design may miss by another amount.", "quench_ps": 13.8, "partly_crystallised": false, "strongest_bragg_peak_of_the_cations": 0.322, "barriers_ev": {"electrons": 1.301, "holes": 1.177}, "r2scan_gap_at_one_k_point_ev": 2.248, "largest_force_left_ev_angstrom": 0.116, "structure_from_learned_potential": {"lattice_angstrom": [[9.567, 5.524, 0.0], [-9.567, 5.524, 0.0], [0.0, 0.0, 44.553]], "sites_fractional": [["Ga", 0.9965, 0.5019, 0.6283], ["Ga", 0.1644, 0.8333, 0.631], ["Ga", 0.9967, 0.9996, 0.6279], ["Ga", 0.1581, 0.3341, 0.6291], ["Ga", 0.3317, 0.6712, 0.6302], ["Ga", 0.328, 0.1674, 0.6284], ["Ga", 0.4954, 0.5004, 0.6287], ["Ga", 0.6655, 0.8351, 0.6271], ["Ga", 0.4984, 0.0047, 0.6322], ["Ga", 0.6617, 0.3328, 0.6295], ["Ga", 0.8303, 0.6676, 0.6301], ["Ga", 0.8306, 0.1668, 0.6271], ["N", 0.1662, 0.6698, 0.6156], ["N", 0.3306, 0.001, 0.616], ["N", 0.1622, 0.1687, 0.6148], ["N", 0.3277, 0.5019, 0.6156], ["N", 0.4985, 0.8387, 0.6158], ["N", 0.4952, 0.3335, 0.6152], ["N", 0.6631, 0.665, 0.6148], ["N", 0.8317, 0.9991, 0.6136], ["N", 0.6621, 0.1668, 0.6154], ["N", 0.8267, 0.5001, 0.615], ["N", 0.9985, 0.8313, 0.6153], ["N", 0.9966, 0.3364, 0.614], ["Ga", 0.167, 0.6675, 0.5717], ["Ga", 0.3332, 0.9996, 0.572], ["Ga", 0.1662, 0.1671, 0.5711], ["Ga", 0.3324, 0.5006, 0.5717], ["Ga", 0.4995, 0.8345, 0.5718], ["Ga", 0.4997, 0.3334, 0.5713], ["Ga", 0.6667, 0.6661, 0.5712], ["Ga", 0.8334, 0.9998, 0.5705], ["Ga", 0.6652, 0.1663, 0.5716], ["Ga", 0.8322, 0.5, 0.5715], ["Ga", 0.0002, 0.8325, 0.5716], ["Ga", 0.0, 0.3341, 0.5708], ["N", 0.0, 0.5, 0.5571], ["N", 0.1667, 0.8333, 0.5571], ["N", 0.0, 0.0, 0.5571], ["N", 0.1667, 0.3333, 0.5571], ["N", 0.3333, 0.6667, 0.5571], ["N", 0.3333, 0.1667, 0.5571], ["N", 0.5, 0.5, 0.5571], ["N", 0.6667, 0.8333, 0.5571], ["N", 0.5, 0.0, 0.5571], ["N", 0.6667, 0.3333, 0.5571], ["N", 0.8333, 0.6667, 0.5571], ["N", 0.8333, 0.1667, 0.5571], ["Ga", 0.0, 0.5, 0.5132], ["Ga", 0.1667, 0.8333, 0.5132], ["Ga", 0.0, 0.0, 0.5132], ["Ga", 0.1667, 0.3333, 0.5132], ["Ga", 0.3333, 0.6667, 0.5132], ["Ga", 0.3333, 0.1667, 0.5132], ["Ga", 0.5, 0.5, 0.5132], ["Ga", 0.6667, 0.8333, 0.5132], ["Ga", 0.5, 0.0, 0.5132], ["Ga", 0.6667, 0.3333, 0.5132], ["Ga", 0.8333, 0.6667, 0.5132], ["Ga", 0.8333, 0.1667, 0.5132], ["N", 0.1667, 0.6667, 0.4988], ["N", 0.3333, 1.0, 0.4988], ["N", 0.1667, 0.1667, 0.4988], ["N", 0.3333, 0.5, 0.4988], ["N", 0.5, 0.8333, 0.4988], ["N", 0.5, 0.3333, 0.4988], ["N", 0.6667, 0.6667, 0.4988], ["N", 0.8333, 1.0, 0.4988], ["N", 0.6667, 0.1667, 0.4988], ["N", 0.8333, 0.5, 0.4988], ["N", 0.0, 0.8333, 0.4988], ["N", 1.0, 0.3333, 0.4988], ["Ga", 0.1667, 0.6667, 0.4549], ["Ga", 0.3333, 1.0, 0.4549], ["Ga", 0.1667, 0.1667, 0.4549], ["Ga", 0.3333, 0.5, 0.4549], ["Ga", 0.5, 0.8333, 0.4549], ["Ga", 0.5, 0.3333, 0.4549], ["Ga", 0.6667, 0.6667, 0.4549], ["Ga", 0.8333, 1.0, 0.4549], ["Ga", 0.6667, 0.1667, 0.4549], ["Ga", 0.8333, 0.5, 0.4549], ["Ga", 0.0, 0.8333, 0.4549], ["Ga", 1.0, 0.3333, 0.4549], ["N", 0.0, 0.5, 0.4405], ["N", 0.1667, 0.8333, 0.4405], ["N", 0.0, 0.0, 0.4405], ["N", 0.1667, 0.3333, 0.4405], ["N", 0.3333, 0.6667, 0.4405], ["N", 0.3333, 0.1667, 0.4405], ["N", 0.5, 0.5, 0.4405], ["N", 0.6667, 0.8333, 0.4405], ["N", 0.5, 0.0, 0.4405], ["N", 0.6667, 0.3333, 0.4405], ["N", 0.8333, 0.6667, 0.4405], ["N", 0.8333, 0.1667, 0.4405], ["Ga", 0.0, 0.5, 0.3966], ["Ga", 0.1667, 0.8333, 0.3966], ["Ga", 0.0, 0.0, 0.3966], ["Ga", 0.1667, 0.3333, 0.3966], ["Ga", 0.3333, 0.6667, 0.3966], ["Ga", 0.3333, 0.1667, 0.3966], ["Ga", 0.5, 0.5, 0.3966], ["Ga", 0.6667, 0.8333, 0.3966], ["Ga", 0.5, 0.0, 0.3966], ["Ga", 0.6667, 0.3333, 0.3966], ["Ga", 0.8333, 0.6667, 0.3966], ["Ga", 0.8333, 0.1667, 0.3966], ["N", 0.1667, 0.6667, 0.3822], ["N", 0.3333, 1.0, 0.3822], ["N", 0.1667, 0.1667, 0.3822], ["N", 0.3333, 0.5, 0.3822], ["N", 0.5, 0.8333, 0.3822], ["N", 0.5, 0.3333, 0.3822], ["N", 0.6667, 0.6667, 0.3822], ["N", 0.8333, 1.0, 0.3822], ["N", 0.6667, 0.1667, 0.3822], ["N", 0.8333, 0.5, 0.3822], ["N", 0.0, 0.8333, 0.3822], ["N", 1.0, 0.3333, 0.3822], ["H", 0.3333, 1.0, 0.3593], ["H", 0.1667, 0.1667, 0.3593], ["H", 0.3333, 0.5, 0.3593], ["H", 0.5, 0.8333, 0.3593], ["H", 0.6667, 0.6667, 0.3593], ["H", 0.6667, 0.1667, 0.3593], ["H", 0.8333, 0.5, 0.3593], ["H", 0.0, 0.8333, 0.3593], ["H", 1.0, 0.3333, 0.3593], ["Ga", 0.9974, 0.4947, 0.9984], ["Ga", 0.164, 0.826, 0.9976], ["Ga", 0.0038, 0.0018, 0.9996], ["Ga", 0.1697, 0.331, 1.0], ["Ga", 0.3398, 0.6731, 0.001], ["Ga", 0.333, 0.1635, 0.0005], ["Ga", 0.5049, 0.5005, 0.9995], ["Ga", 0.6706, 0.8324, 0.9982], ["Ga", 0.5047, 0.0019, 0.0023], ["Ga", 0.6698, 0.3296, 1.0], ["Ga", 0.8337, 0.6663, 0.0003], ["Ga", 0.8361, 0.162, 0.0026], ["N", 0.1664, 0.6616, 0.0134], ["N", 0.3308, 0.9944, 0.0136], ["N", 0.1695, 0.1664, 0.0149], ["N", 0.3364, 0.5014, 0.0134], ["N", 0.5069, 0.8356, 0.0149], ["N", 0.5019, 0.3318, 0.0134], ["N", 0.6665, 0.6668, 0.0146], ["N", 0.8351, 0.9942, 0.0148], ["N", 0.671, 0.1665, 0.0161], ["N", 0.8341, 0.4985, 0.0141], ["N", 0.003, 0.8341, 0.0135], ["N", 0.0044, 0.3332, 0.0142], ["Ga", 0.1663, 0.666, 0.0576], ["Ga", 0.3321, 0.9985, 0.0579], ["Ga", 0.1667, 0.1666, 0.0584], ["Ga", 0.334, 0.5002, 0.0578], ["Ga", 0.5017, 0.8336, 0.0585], ["Ga", 0.5005, 0.3335, 0.0578], ["Ga", 0.6666, 0.6672, 0.0581], ["Ga", 0.8332, 0.9982, 0.0583], ["Ga", 0.6673, 0.1671, 0.0591], ["Ga", 0.8336, 0.4998, 0.0579], ["Ga", 0.0008, 0.8337, 0.0576], ["Ga", 0.0012, 0.3342, 0.0581], ["N", 0.0, 0.5, 0.0727], ["N", 0.1667, 0.8333, 0.0727], ["N", 0.0, 0.0, 0.0727], ["N", 0.1667, 0.3333, 0.0727], ["N", 0.3333, 0.6667, 0.0727], ["N", 0.3333, 0.1667, 0.0727], ["N", 0.5, 0.5, 0.0727], ["N", 0.6667, 0.8333, 0.0727], ["N", 0.5, 0.0, 0.0727], ["N", 0.6667, 0.3333, 0.0727], ["N", 0.8333, 0.6667, 0.0727], ["N", 0.8333, 0.1667, 0.0727], ["Ga", 0.0, 0.5, 0.1166], ["Ga", 0.1667, 0.8333, 0.1166], ["Ga", 0.0, 0.0, 0.1166], ["Ga", 0.1667, 0.3333, 0.1166], ["Ga", 0.3333, 0.6667, 0.1166], ["Ga", 0.3333, 0.1667, 0.1166], ["Ga", 0.5, 0.5, 0.1166], ["Ga", 0.6667, 0.8333, 0.1166], ["Ga", 0.5, 0.0, 0.1166], ["Ga", 0.6667, 0.3333, 0.1166], ["Ga", 0.8333, 0.6667, 0.1166], ["Ga", 0.8333, 0.1667, 0.1166], ["N", 0.1667, 0.6667, 0.131], ["N", 0.3333, 1.0, 0.131], ["N", 0.1667, 0.1667, 0.131], ["N", 0.3333, 0.5, 0.131], ["N", 0.5, 0.8333, 0.131], ["N", 0.5, 0.3333, 0.131], ["N", 0.6667, 0.6667, 0.131], ["N", 0.8333, 1.0, 0.131], ["N", 0.6667, 0.1667, 0.131], ["N", 0.8333, 0.5, 0.131], ["N", 0.0, 0.8333, 0.131], ["N", 1.0, 0.3333, 0.131], ["Ga", 0.1667, 0.6667, 0.1749], ["Ga", 0.3333, 1.0, 0.1749], ["Ga", 0.1667, 0.1667, 0.1749], ["Ga", 0.3333, 0.5, 0.1749], ["Ga", 0.5, 0.8333, 0.1749], ["Ga", 0.5, 0.3333, 0.1749], ["Ga", 0.6667, 0.6667, 0.1749], ["Ga", 0.8333, 1.0, 0.1749], ["Ga", 0.6667, 0.1667, 0.1749], ["Ga", 0.8333, 0.5, 0.1749], ["Ga", 0.0, 0.8333, 0.1749], ["Ga", 1.0, 0.3333, 0.1749], ["N", 0.0, 0.5, 0.1893], ["N", 0.1667, 0.8333, 0.1893], ["N", 0.0, 0.0, 0.1893], ["N", 0.1667, 0.3333, 0.1893], ["N", 0.3333, 0.6667, 0.1893], ["N", 0.3333, 0.1667, 0.1893], ["N", 0.5, 0.5, 0.1893], ["N", 0.6667, 0.8333, 0.1893], ["N", 0.5, 0.0, 0.1893], ["N", 0.6667, 0.3333, 0.1893], ["N", 0.8333, 0.6667, 0.1893], ["N", 0.8333, 0.1667, 0.1893], ["Ga", 0.0, 0.5, 0.2332], ["Ga", 0.1667, 0.8333, 0.2332], ["Ga", 0.0, 0.0, 0.2332], ["Ga", 0.1667, 0.3333, 0.2332], ["Ga", 0.3333, 0.6667, 0.2332], ["Ga", 0.3333, 0.1667, 0.2332], ["Ga", 0.5, 0.5, 0.2332], ["Ga", 0.6667, 0.8333, 0.2332], ["Ga", 0.5, 0.0, 0.2332], ["Ga", 0.6667, 0.3333, 0.2332], ["Ga", 0.8333, 0.6667, 0.2332], ["Ga", 0.8333, 0.1667, 0.2332], ["N", 0.1667, 0.6667, 0.2475], ["N", 0.3333, 1.0, 0.2475], ["N", 0.1667, 0.1667, 0.2475], ["N", 0.3333, 0.5, 0.2475], ["N", 0.5, 0.8333, 0.2475], ["N", 0.5, 0.3333, 0.2475], ["N", 0.6667, 0.6667, 0.2475], ["N", 0.8333, 1.0, 0.2475], ["N", 0.6667, 0.1667, 0.2475], ["N", 0.8333, 0.5, 0.2475], ["N", 0.0, 0.8333, 0.2475], ["N", 1.0, 0.3333, 0.2475], ["H", 0.3333, 1.0, 0.2704], ["H", 0.1667, 0.1667, 0.2704], ["H", 0.3333, 0.5, 0.2704], ["H", 0.5, 0.8333, 0.2704], ["H", 0.6667, 0.6667, 0.2704], ["H", 0.6667, 0.1667, 0.2704], ["H", 0.8333, 0.5, 0.2704], ["H", 0.0, 0.8333, 0.2704], ["H", 1.0, 0.3333, 0.2704], ["O", 0.8486, 0.156, 0.6666], ["O", 0.821, 0.6248, 0.8499], ["O", 0.9942, 0.8836, 0.725], ["O", 0.9844, 0.5173, 0.6683], ["O", 0.6581, 0.7663, 0.8334], ["O", 0.5863, 0.515, 0.7921], ["Zr", 0.9616, 0.2274, 0.7013], ["Zr", 0.8625, 0.0081, 0.9277], ["O", 0.8474, 0.3235, 0.7102], ["Zr", 0.8368, 0.5001, 0.6944], ["O", 0.8491, 0.0235, 0.7202], ["O", 0.1943, 0.5624, 0.9155], ["Hf", 0.5215, 0.8768, 0.9311], ["O", 0.1329, 0.7094, 0.7998], ["O", 0.2057, 0.3362, 0.9583], ["O", 0.7975, 0.9148, 0.7727], ["O", 0.1333, 0.8071, 0.8886], ["Hf", 0.6831, 0.6423, 0.9285], ["O", 0.9775, 0.2217, 0.9107], ["Zr", 0.502, 0.6957, 0.8616], ["O", 0.4132, 0.2769, 0.7227], ["O", 0.3042, 0.9522, 0.8212], ["O", 0.9495, 0.6102, 0.7292], ["Hf", 0.4928, 0.3476, 0.7645], ["O", 0.5019, 0.0741, 0.8573], ["Zr", 0.3419, 0.8909, 0.8696], ["O", 0.5122, 0.0102, 0.9611], ["O", 0.6795, 0.8408, 0.9547], ["O", 0.0601, 0.3756, 0.7404], ["O", 0.7013, 0.0408, 0.9158], ["Hf", 0.6522, 0.978, 0.7547], ["O", 0.5098, 0.5189, 0.9574], ["O", 0.5223, 0.8515, 0.7182], ["O", 0.5119, 0.762, 0.7759], ["O", 0.0196, 0.0374, 0.9584], ["O", 0.8366, 0.6887, 0.7874], ["O", 0.9263, 0.4247, 0.8992], ["O", 0.6701, 0.7048, 0.7222], ["O", 0.8106, 0.6654, 0.9604], ["O", 0.6459, 0.306, 0.7873], ["Zr", 0.7654, 0.4477, 0.8791], ["Hf", 0.9944, 0.0403, 0.7566], ["O", 0.3117, 0.1754, 0.6705], ["O", 0.9646, 0.4681, 0.9567], ["O", 0.0775, 0.3447, 0.8387], ["Zr", 0.4845, 0.1524, 0.9322], ["O", 0.8443, 0.4066, 0.839], ["Hf", 0.4251, 0.3475, 0.8719], ["O", 0.8269, 0.67, 0.6725], ["O", 0.3774, 0.1814, 0.7898], ["O", 0.1001, 0.1626, 0.7924], ["O", 0.1435, 0.3236, 0.6714], ["O", 0.3899, 0.4925, 0.8472], ["Hf", 0.6663, 0.7284, 0.7913], ["Zr", 0.5082, 0.1409, 0.8166], ["O", 0.2645, 0.3648, 0.9002], ["Zr", 0.0944, 0.3997, 0.8851], ["Zr", 0.2391, 0.3539, 0.8136], ["O", 0.5802, 0.3522, 0.8435], ["Hf", 0.5313, 0.1918, 0.7043], ["O", 0.4864, 0.0219, 0.6739], ["O", 0.4669, 0.4978, 0.6701], ["O", 0.3308, 0.402, 0.7713], ["O", 0.3533, 0.5166, 0.718], ["O", 0.3906, 0.7656, 0.8357], ["O", 0.5242, 0.9972, 0.7878], ["Hf", 0.5134, 0.6818, 0.6962], ["O", 0.6648, 0.382, 0.732], ["Zr", 0.3399, 0.5238, 0.9371], ["O", 0.6631, 0.2909, 0.9593], ["Zr", 0.0568, 0.6398, 0.9259], ["O", 0.3951, 0.9625, 0.9133], ["O", 0.4716, 0.8292, 0.8865], ["O", 0.1847, 0.8533, 0.6732], ["O", 0.3285, 0.0066, 0.7195], ["O", 0.6573, 0.2647, 0.9042], ["O", 0.222, 0.5337, 0.7977], ["Hf", 0.0484, 0.51, 0.8227], ["O", 0.0894, 0.9347, 0.7748], ["O", 0.3279, 0.1559, 0.9582], ["O", 0.6717, 0.8155, 0.6682], ["O", 0.2741, 0.2202, 0.8404], ["O", 0.6156, 0.1225, 0.7338], ["Zr", 0.0068, 0.7169, 0.7668], ["O", 0.7867, 0.819, 0.9019], ["Zr", 0.1642, 0.0032, 0.6974], ["Zr", 0.1881, 0.174, 0.9286], ["O", 0.5018, 0.6474, 0.9084], ["O", 0.3572, 0.1901, 0.9018], ["O", 0.0174, 0.9126, 0.84], ["O", 0.0421, 0.019, 0.9019], ["O", 0.8196, 0.1624, 0.7683], ["Zr", 0.3496, 0.7991, 0.7947], ["O", 0.8493, 0.1528, 0.9621], ["O", 0.6007, 0.4821, 0.8958], ["O", 0.1289, 0.1678, 0.7194], ["O", 0.13, 0.5839, 0.8607], ["O", 0.263, 0.7182, 0.7451], ["Zr", 0.8184, 0.274, 0.933], ["O", 0.3785, 0.7014, 0.9592], ["O", 0.9995, 0.9763, 0.669], ["O", 0.8721, 0.6271, 0.907], ["O", 0.6495, 0.3342, 0.6712], ["Hf", 0.8298, 0.8379, 0.6966], ["Zr", 0.3452, 0.8445, 0.7023], ["Zr", 0.1714, 0.0342, 0.8145], ["O", 0.1336, 0.7748, 0.9575], ["Hf", 0.752, 0.4997, 0.813], ["O", 0.909, 0.4958, 0.7847], ["Zr", 0.8044, 0.3233, 0.7546], ["Hf", 0.2403, 0.5194, 0.7527], ["O", 0.3564, 0.7064, 0.6718], ["Zr", 0.9584, 0.8198, 0.8793], ["Hf", 0.3085, 0.3386, 0.6953]]}, "structure_after_r2scan": {"lattice_angstrom": [[9.567, 5.524, 0.0], [-9.567, 5.524, 0.0], [0.0, 0.0, 44.553]], "sites_fractional": [["Ga", 0.9976, 0.5018, 0.6289], ["Ga", 0.1652, 0.8332, 0.6312], ["Ga", 0.9976, 0.9994, 0.6282], ["Ga", 0.1591, 0.3341, 0.6296], ["Ga", 0.3327, 0.671, 0.6306], ["Ga", 0.3292, 0.1675, 0.6288], ["Ga", 0.4964, 0.5005, 0.629], ["Ga", 0.6667, 0.8352, 0.6275], ["Ga", 0.4991, 0.0046, 0.6325], ["Ga", 0.6627, 0.3328, 0.6298], ["Ga", 0.831, 0.6673, 0.6305], ["Ga", 0.8313, 0.1662, 0.6276], ["N", 0.1672, 0.6697, 0.6158], ["N", 0.3314, 0.0011, 0.6162], ["N", 0.1632, 0.1689, 0.6152], ["N", 0.3286, 0.5019, 0.6159], ["N", 0.4997, 0.8386, 0.6161], ["N", 0.4963, 0.3337, 0.6154], ["N", 0.6641, 0.6652, 0.615], ["N", 0.8327, 0.999, 0.6138], ["N", 0.6631, 0.1669, 0.6157], ["N", 0.8281, 0.5003, 0.6153], ["N", 0.9992, 0.8313, 0.6155], ["N", 0.9974, 0.3359, 0.6144], ["Ga", 0.1671, 0.6675, 0.5719], ["Ga", 0.3333, 0.9997, 0.5721], ["Ga", 0.1663, 0.1672, 0.5714], ["Ga", 0.3324, 0.5005, 0.5718], ["Ga", 0.4997, 0.8346, 0.5719], ["Ga", 0.4998, 0.3335, 0.5715], ["Ga", 0.6668, 0.6661, 0.5714], ["Ga", 0.8335, 0.9998, 0.5707], ["Ga", 0.6654, 0.1663, 0.5718], ["Ga", 0.8324, 0.5002, 0.5717], ["Ga", 0.0001, 0.8324, 0.5717], ["Ga", 0.0001, 0.334, 0.5711], ["N", 0.0, 0.5, 0.5571], ["N", 0.1667, 0.8333, 0.5571], ["N", 0.0, 0.0, 0.5571], ["N", 0.1667, 0.3333, 0.5571], ["N", 0.3333, 0.6667, 0.5571], ["N", 0.3333, 0.1667, 0.5571], ["N", 0.5, 0.5, 0.5571], ["N", 0.6667, 0.8333, 0.5571], ["N", 0.5, 0.0, 0.5571], ["N", 0.6667, 0.3333, 0.5571], ["N", 0.8333, 0.6667, 0.5571], ["N", 0.8333, 0.1667, 0.5571], ["Ga", 0.0, 0.5, 0.5132], ["Ga", 0.1667, 0.8333, 0.5132], ["Ga", 0.0, 0.0, 0.5132], ["Ga", 0.1667, 0.3333, 0.5132], ["Ga", 0.3333, 0.6667, 0.5132], ["Ga", 0.3333, 0.1667, 0.5132], ["Ga", 0.5, 0.5, 0.5132], ["Ga", 0.6667, 0.8333, 0.5132], ["Ga", 0.5, 0.0, 0.5132], ["Ga", 0.6667, 0.3333, 0.5132], ["Ga", 0.8333, 0.6667, 0.5132], ["Ga", 0.8333, 0.1667, 0.5132], ["N", 0.1667, 0.6667, 0.4988], ["N", 0.3333, 1.0, 0.4988], ["N", 0.1667, 0.1667, 0.4988], ["N", 0.3333, 0.5, 0.4988], ["N", 0.5, 0.8333, 0.4988], ["N", 0.5, 0.3333, 0.4988], ["N", 0.6667, 0.6667, 0.4988], ["N", 0.8333, 1.0, 0.4988], ["N", 0.6667, 0.1667, 0.4988], ["N", 0.8333, 0.5, 0.4988], ["N", 0.0, 0.8333, 0.4988], ["N", 1.0, 0.3333, 0.4988], ["Ga", 0.1667, 0.6667, 0.4549], ["Ga", 0.3333, 1.0, 0.4549], ["Ga", 0.1667, 0.1667, 0.4549], ["Ga", 0.3333, 0.5, 0.4549], ["Ga", 0.5, 0.8333, 0.4549], ["Ga", 0.5, 0.3333, 0.4549], ["Ga", 0.6667, 0.6667, 0.4549], ["Ga", 0.8333, 1.0, 0.4549], ["Ga", 0.6667, 0.1667, 0.4549], ["Ga", 0.8333, 0.5, 0.4549], ["Ga", 0.0, 0.8333, 0.4549], ["Ga", 1.0, 0.3333, 0.4549], ["N", 0.0, 0.5, 0.4405], ["N", 0.1667, 0.8333, 0.4405], ["N", 0.0, 0.0, 0.4405], ["N", 0.1667, 0.3333, 0.4405], ["N", 0.3333, 0.6667, 0.4405], ["N", 0.3333, 0.1667, 0.4405], ["N", 0.5, 0.5, 0.4405], ["N", 0.6667, 0.8333, 0.4405], ["N", 0.5, 0.0, 0.4405], ["N", 0.6667, 0.3333, 0.4405], ["N", 0.8333, 0.6667, 0.4405], ["N", 0.8333, 0.1667, 0.4405], ["Ga", 0.0, 0.5, 0.3966], ["Ga", 0.1667, 0.8333, 0.3966], ["Ga", 0.0, 0.0, 0.3966], ["Ga", 0.1667, 0.3333, 0.3966], ["Ga", 0.3333, 0.6667, 0.3966], ["Ga", 0.3333, 0.1667, 0.3966], ["Ga", 0.5, 0.5, 0.3966], ["Ga", 0.6667, 0.8333, 0.3966], ["Ga", 0.5, 0.0, 0.3966], ["Ga", 0.6667, 0.3333, 0.3966], ["Ga", 0.8333, 0.6667, 0.3966], ["Ga", 0.8333, 0.1667, 0.3966], ["N", 0.1667, 0.6667, 0.3822], ["N", 0.3333, 1.0, 0.3822], ["N", 0.1667, 0.1667, 0.3822], ["N", 0.3333, 0.5, 0.3822], ["N", 0.5, 0.8333, 0.3822], ["N", 0.5, 0.3333, 0.3822], ["N", 0.6667, 0.6667, 0.3822], ["N", 0.8333, 1.0, 0.3822], ["N", 0.6667, 0.1667, 0.3822], ["N", 0.8333, 0.5, 0.3822], ["N", 0.0, 0.8333, 0.3822], ["N", 1.0, 0.3333, 0.3822], ["H", 0.3333, 1.0, 0.3593], ["H", 0.1667, 0.1667, 0.3593], ["H", 0.3333, 0.5, 0.3593], ["H", 0.5, 0.8333, 0.3593], ["H", 0.6667, 0.6667, 0.3593], ["H", 0.6667, 0.1667, 0.3593], ["H", 0.8333, 0.5, 0.3593], ["H", 0.0, 0.8333, 0.3593], ["H", 1.0, 0.3333, 0.3593], ["Ga", 0.9975, 0.4953, 0.9986], ["Ga", 0.1645, 0.8263, 0.9977], ["Ga", 0.0042, 0.0029, 0.9998], ["Ga", 0.1709, 0.3323, 0.0], ["Ga", 0.3406, 0.6732, 0.0009], ["Ga", 0.3331, 0.1642, 0.0005], ["Ga", 0.5059, 0.5016, 0.9997], ["Ga", 0.6712, 0.8334, 0.9983], ["Ga", 0.5046, 0.0027, 0.0025], ["Ga", 0.6701, 0.3301, 0.0001], ["Ga", 0.8342, 0.667, 0.0006], ["Ga", 0.8361, 0.1624, 0.0027], ["N", 0.1672, 0.6619, 0.0135], ["N", 0.3309, 0.9952, 0.0138], ["N", 0.1701, 0.1676, 0.015], ["N", 0.3375, 0.5023, 0.0137], ["N", 0.5072, 0.8364, 0.0149], ["N", 0.5023, 0.3323, 0.0135], ["N", 0.6672, 0.668, 0.0148], ["N", 0.8356, 0.995, 0.015], ["N", 0.6713, 0.1669, 0.0163], ["N", 0.8345, 0.4991, 0.0143], ["N", 0.0038, 0.835, 0.0135], ["N", 0.0049, 0.3336, 0.0142], ["Ga", 0.1663, 0.6659, 0.0576], ["Ga", 0.332, 0.9987, 0.0579], ["Ga", 0.1668, 0.1668, 0.0584], ["Ga", 0.334, 0.5003, 0.0578], ["Ga", 0.5018, 0.8338, 0.0584], ["Ga", 0.5005, 0.3335, 0.0578], ["Ga", 0.6666, 0.6674, 0.0581], ["Ga", 0.8332, 0.9983, 0.0584], ["Ga", 0.6673, 0.1671, 0.0591], ["Ga", 0.8336, 0.4999, 0.058], ["Ga", 0.0009, 0.8339, 0.0576], ["Ga", 0.0013, 0.3343, 0.0581], ["N", 0.0, 0.5, 0.0727], ["N", 0.1667, 0.8333, 0.0727], ["N", 0.0, 0.0, 0.0727], ["N", 0.1667, 0.3333, 0.0727], ["N", 0.3333, 0.6667, 0.0727], ["N", 0.3333, 0.1667, 0.0727], ["N", 0.5, 0.5, 0.0727], ["N", 0.6667, 0.8333, 0.0727], ["N", 0.5, 0.0, 0.0727], ["N", 0.6667, 0.3333, 0.0727], ["N", 0.8333, 0.6667, 0.0727], ["N", 0.8333, 0.1667, 0.0727], ["Ga", 0.0, 0.5, 0.1166], ["Ga", 0.1667, 0.8333, 0.1166], ["Ga", 0.0, 0.0, 0.1166], ["Ga", 0.1667, 0.3333, 0.1166], ["Ga", 0.3333, 0.6667, 0.1166], ["Ga", 0.3333, 0.1667, 0.1166], ["Ga", 0.5, 0.5, 0.1166], ["Ga", 0.6667, 0.8333, 0.1166], ["Ga", 0.5, 0.0, 0.1166], ["Ga", 0.6667, 0.3333, 0.1166], ["Ga", 0.8333, 0.6667, 0.1166], ["Ga", 0.8333, 0.1667, 0.1166], ["N", 0.1667, 0.6667, 0.131], ["N", 0.3333, 1.0, 0.131], ["N", 0.1667, 0.1667, 0.131], ["N", 0.3333, 0.5, 0.131], ["N", 0.5, 0.8333, 0.131], ["N", 0.5, 0.3333, 0.131], ["N", 0.6667, 0.6667, 0.131], ["N", 0.8333, 1.0, 0.131], ["N", 0.6667, 0.1667, 0.131], ["N", 0.8333, 0.5, 0.131], ["N", 0.0, 0.8333, 0.131], ["N", 1.0, 0.3333, 0.131], ["Ga", 0.1667, 0.6667, 0.1749], ["Ga", 0.3333, 1.0, 0.1749], ["Ga", 0.1667, 0.1667, 0.1749], ["Ga", 0.3333, 0.5, 0.1749], ["Ga", 0.5, 0.8333, 0.1749], ["Ga", 0.5, 0.3333, 0.1749], ["Ga", 0.6667, 0.6667, 0.1749], ["Ga", 0.8333, 1.0, 0.1749], ["Ga", 0.6667, 0.1667, 0.1749], ["Ga", 0.8333, 0.5, 0.1749], ["Ga", 0.0, 0.8333, 0.1749], ["Ga", 1.0, 0.3333, 0.1749], ["N", 0.0, 0.5, 0.1893], ["N", 0.1667, 0.8333, 0.1893], ["N", 0.0, 0.0, 0.1893], ["N", 0.1667, 0.3333, 0.1893], ["N", 0.3333, 0.6667, 0.1893], ["N", 0.3333, 0.1667, 0.1893], ["N", 0.5, 0.5, 0.1893], ["N", 0.6667, 0.8333, 0.1893], ["N", 0.5, 0.0, 0.1893], ["N", 0.6667, 0.3333, 0.1893], ["N", 0.8333, 0.6667, 0.1893], ["N", 0.8333, 0.1667, 0.1893], ["Ga", 0.0, 0.5, 0.2332], ["Ga", 0.1667, 0.8333, 0.2332], ["Ga", 0.0, 0.0, 0.2332], ["Ga", 0.1667, 0.3333, 0.2332], ["Ga", 0.3333, 0.6667, 0.2332], ["Ga", 0.3333, 0.1667, 0.2332], ["Ga", 0.5, 0.5, 0.2332], ["Ga", 0.6667, 0.8333, 0.2332], ["Ga", 0.5, 0.0, 0.2332], ["Ga", 0.6667, 0.3333, 0.2332], ["Ga", 0.8333, 0.6667, 0.2332], ["Ga", 0.8333, 0.1667, 0.2332], ["N", 0.1667, 0.6667, 0.2475], ["N", 0.3333, 1.0, 0.2475], ["N", 0.1667, 0.1667, 0.2475], ["N", 0.3333, 0.5, 0.2475], ["N", 0.5, 0.8333, 0.2475], ["N", 0.5, 0.3333, 0.2475], ["N", 0.6667, 0.6667, 0.2475], ["N", 0.8333, 1.0, 0.2475], ["N", 0.6667, 0.1667, 0.2475], ["N", 0.8333, 0.5, 0.2475], ["N", 0.0, 0.8333, 0.2475], ["N", 1.0, 0.3333, 0.2475], ["H", 0.3333, 1.0, 0.2704], ["H", 0.1667, 0.1667, 0.2704], ["H", 0.3333, 0.5, 0.2704], ["H", 0.5, 0.8333, 0.2704], ["H", 0.6667, 0.6667, 0.2704], ["H", 0.6667, 0.1667, 0.2704], ["H", 0.8333, 0.5, 0.2704], ["H", 0.0, 0.8333, 0.2704], ["H", 1.0, 0.3333, 0.2704], ["O", 0.8471, 0.1523, 0.6671], ["O", 0.8201, 0.6244, 0.8505], ["O", 0.9978, 0.8836, 0.7251], ["O", 0.9874, 0.5139, 0.6689], ["O", 0.661, 0.7681, 0.8335], ["O", 0.5912, 0.5177, 0.7922], ["Zr", 0.9635, 0.2269, 0.7012], ["Zr", 0.8623, 0.0069, 0.9279], ["O", 0.8506, 0.3228, 0.7108], ["Zr", 0.8389, 0.4984, 0.6946], ["O", 0.8528, 0.0249, 0.7209], ["O", 0.1928, 0.5578, 0.9167], ["Hf", 0.5212, 0.8787, 0.9316], ["O", 0.137, 0.7134, 0.8008], ["O", 0.209, 0.3391, 0.9587], ["O", 0.8025, 0.9183, 0.7734], ["O", 0.1344, 0.8068, 0.8893], ["Hf", 0.686, 0.6382, 0.9283], ["O", 0.9819, 0.2226, 0.9118], ["Zr", 0.5033, 0.6964, 0.8615], ["O", 0.4159, 0.2778, 0.7233], ["O", 0.308, 0.9557, 0.8224], ["O", 0.9477, 0.6068, 0.7299], ["Hf", 0.4962, 0.3485, 0.765], ["O", 0.5116, 0.0698, 0.857], ["Zr", 0.3427, 0.8909, 0.8695], ["O", 0.5077, 0.0092, 0.9614], ["O", 0.6801, 0.8432, 0.9552], ["O", 0.0619, 0.3725, 0.7414], ["O", 0.7009, 0.0374, 0.9154], ["Hf", 0.6547, 0.9795, 0.755], ["O", 0.5123, 0.5191, 0.9578], ["O", 0.5213, 0.8496, 0.7187], ["O", 0.5169, 0.7648, 0.7764], ["O", 0.0191, 0.0389, 0.9589], ["O", 0.8434, 0.6924, 0.7884], ["O", 0.9287, 0.4241, 0.8995], ["O", 0.6724, 0.707, 0.7228], ["O", 0.8118, 0.6649, 0.9608], ["O", 0.6502, 0.3084, 0.7878], ["Zr", 0.7673, 0.4458, 0.8791], ["Hf", 0.9991, 0.0418, 0.7569], ["O", 0.316, 0.1767, 0.671], ["O", 0.9634, 0.4673, 0.9571], ["O", 0.0815, 0.3482, 0.8389], ["Zr", 0.4847, 0.1552, 0.9321], ["O", 0.8502, 0.4112, 0.8395], ["Hf", 0.4275, 0.3483, 0.8717], ["O", 0.8291, 0.6695, 0.6729], ["O", 0.3815, 0.1842, 0.7906], ["O", 0.1024, 0.1637, 0.7928], ["O", 0.146, 0.3242, 0.6719], ["O", 0.394, 0.4942, 0.8473], ["Hf", 0.6718, 0.7315, 0.7914], ["Zr", 0.5135, 0.1417, 0.817], ["O", 0.2662, 0.366, 0.9002], ["Zr", 0.096, 0.3995, 0.8852], ["Zr", 0.2413, 0.3545, 0.8136], ["O", 0.5828, 0.35, 0.8441], ["Hf", 0.533, 0.1913, 0.7044], ["O", 0.4873, 0.0212, 0.6742], ["O", 0.4698, 0.4983, 0.6705], ["O", 0.3347, 0.4042, 0.7718], ["O", 0.3566, 0.5167, 0.7185], ["O", 0.3946, 0.7681, 0.8357], ["O", 0.5257, 0.9974, 0.7881], ["Hf", 0.5155, 0.6821, 0.6965], ["O", 0.6673, 0.3809, 0.732], ["Zr", 0.3443, 0.524, 0.9365], ["O", 0.6633, 0.2906, 0.9597], ["Zr", 0.0586, 0.6394, 0.926], ["O", 0.3995, 0.9681, 0.9127], ["O", 0.4548, 0.813, 0.8884], ["O", 0.1851, 0.852, 0.6734], ["O", 0.3297, 0.006, 0.7197], ["O", 0.6606, 0.2635, 0.9045], ["O", 0.227, 0.5369, 0.7978], ["Hf", 0.0541, 0.514, 0.8231], ["O", 0.0915, 0.9355, 0.7752], ["O", 0.3277, 0.1574, 0.9585], ["O", 0.6747, 0.8162, 0.6686], ["O", 0.2758, 0.2211, 0.8408], ["O", 0.6162, 0.1219, 0.734], ["Zr", 0.0115, 0.7176, 0.767], ["O", 0.7892, 0.8171, 0.9027], ["Zr", 0.1665, 0.0031, 0.6974], ["Zr", 0.1867, 0.1745, 0.9286], ["O", 0.5068, 0.6427, 0.9078], ["O", 0.358, 0.1927, 0.902], ["O", 0.0233, 0.9168, 0.8409], ["O", 0.0425, 0.0174, 0.9026], ["O", 0.8174, 0.1636, 0.7698], ["Zr", 0.3535, 0.7999, 0.7948], ["O", 0.8445, 0.1504, 0.9623], ["O", 0.6017, 0.4743, 0.8969], ["O", 0.1333, 0.1683, 0.7197], ["O", 0.1342, 0.5857, 0.8614], ["O", 0.2615, 0.718, 0.7456], ["Zr", 0.8198, 0.2745, 0.9331], ["O", 0.3818, 0.7001, 0.9594], ["O", 0.001, 0.9778, 0.6694], ["O", 0.873, 0.6253, 0.9075], ["O", 0.6525, 0.3339, 0.6715], ["Hf", 0.8323, 0.8379, 0.697], ["Zr", 0.3456, 0.8431, 0.7025], ["Zr", 0.1752, 0.0356, 0.8147], ["O", 0.1356, 0.7736, 0.9578], ["Hf", 0.7565, 0.5027, 0.8132], ["O", 0.9142, 0.4989, 0.7853], ["Zr", 0.8078, 0.3252, 0.7551], ["Hf", 0.2413, 0.5192, 0.7528], ["O", 0.3577, 0.705, 0.6722], ["Zr", 0.9597, 0.8189, 0.8795], ["Hf", 0.3115, 0.3392, 0.6957]]}, "definitions": "The barrier for holes is the channel's valence edge less the insulator's, and that for electrons is the insulator's conduction edge less the channel's. By our own rule, the glass's valence edge passes over one filled level for every 20 anions, which in oxides usually puts it 0.2 to 0.7 eV under the highest, and with nitrogen can put it further. Its conduction edge passes over up to as many empty levels that are spread over fewer than ten atoms.", "run_times": ["r²SCAN and HSE06 on the channel's crystal (4 atoms): 11 s on 16 vCPUs (Intel Xeon).", "melt, quench and vibrations of the glass with PET-MAD, 6 runs (99 atoms): 1,718 to 1,877 s each on 4 vCPUs (AMD EPYC).", "r²SCAN relaxation of the glass in the DFT code, 6 runs (99 atoms): 141 to 843 s each on 16 vCPUs (AMD EPYC, Intel Xeon).", "levels of the glass in the DFT code, once with HSE06 and twice with dielectric-dependent PBE0, 6 runs (99 atoms): 269 to 452 s each on 16 vCPUs (AMD EPYC).", "melt and quench of the insulator on the channel with PET-MAD, 10 runs (282 atoms): 961 to 1,487 s each on 16 vCPUs (AMD EPYC).", "r²SCAN relaxation of the stack in the DFT code, 10 runs (372 atoms): 324 to 933 s each on 16 vCPUs (Intel Xeon)."]}